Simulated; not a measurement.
{"series": "Crystals of Ag3 with 3 ligands bound by 2 N to 2 metal atoms", "what_changes": "the ligands, or the crystal's form", "about": "These values are gathered from the members' own records, and the series may have further members that aren't given here. A pair of members is compared in the methods that have both. The methods disagree on it if two put it in opposite orders, each by more than any stated margin, and it's otherwise too close to tell if one is within that margin. Signs are counted likewise. A percentage is null where the mean size is within the margin. Agreement between methods doesn't show that they're right.", "quantities": [{"quantity": "the static energy of sublimation, in kJ/mol", "methods_and_checks": ["Plane-wave PAW DFT in VASP 6.6.1, at 520 eV, without spin–orbit coupling. rev-vdW-DF2 relaxed the crystal, with its cell and in its starting symmetry unless a mode at Γ proved clearly unstable, and the free molecule. r²SCAN-D4, r²SCAN+rVV10 and, in all but the dearest crystals, PBE0-D4 are single points on those structures. The compound is taken to stay this crystal and to evaporate whole: melting, other crystal forms, the loss of a ligand and decomposition weren't calculated, so a value doesn't show that it can be sublimed. In a check against measurements, rev-vdW-DF2 met our marks for enthalpies and temperatures, but missed our mark for changes between like compounds. They're mostly halides, carbonyls, cyclopentadienyls and β-diketonates, with no amide or alkoxide. Some vibrations, single points and gases' shapes were redone after its first scores. On 69 measured crystals the enthalpy's mean error was 13% in rev-vdW-DF2, 13% in r²SCAN-D4, 19% in r²SCAN+rVV10 and 11% in PBE0-D4, with biases of +8%, +3%, +17% and +3%. Part of that is the measurements', as two of one compound differ by 13% on average, in the 39 that have several. In rev-vdW-DF2 the change between 92 like pairs was off by 14 kJ/mol (81% of its mean size), with the right sign in 40 of the 53 changes of 10 kJ/mol or more. On 29, the kelvins at which a measured pressure is reached were off by 8%, 12%, 8% and 12%, in that order of methods, and the pressures by a mean 1.0, 1.6, 1.0 and 1.7 powers of ten. For the 16 metal-organics, hypothetical packings included, log10 of the calculated pressure over the measured one averaged +1.2, +1.9, +0.1 and +2.4, and 9 M(acac)3's entropies of sublimation were 12 to 20% too high, which r²SCAN+rVV10's high enthalpies offset. Hypothetical packings were off by 24% in 25 enthalpies and 15% in 6 temperatures, in rev-vdW-DF2. The worst temperature, ZrBr4's, was off by -44%."], "members": [{"member": "Ag3(C5H4F3N2)3 (C5H4F3N2 is Cc1cc(C(F)(F)F)n[n-]1) in P-1, COD 4307867", "note": "Free Ag3(C5H4F3N2)3 has 3 modes under 15 cm⁻¹ in size. Unless it's only a group's turning, such a mode swings too far in the harmonic model, and each may overstate the pressure two to four times.", "rev-vdW-DF2": 180.8, "r²SCAN-D4": 195.8, "r²SCAN+rVV10": 225.0, "PBE0-D4": 178.1}, {"member": "Ag3(C8H10F3N2)3 (C8H10F3N2 is CC(C)(C)c1cc(C(F)(F)F)[n-]n1) in P2_1/c, COD 4307868", "rev-vdW-DF2": 178.7, "r²SCAN-D4": 176.6, "r²SCAN+rVV10": 210.5, "PBE0-D4": 159.9}, {"member": "Ag3(C5HF6N2)3 (C5HF6N2 is FC(F)(F)c1cc(C(F)(F)F)[n-]n1) in P-1, COD 4309967", "note": "Free Ag3(C5HF6N2)3 has 5 modes under 15 cm⁻¹ in size. Unless it's only a group's turning, such a mode swings too far in the harmonic model, and each may overstate the pressure two to four times.", "rev-vdW-DF2": 163.6, "r²SCAN-D4": 184.4, "r²SCAN+rVV10": 220.0, "PBE0-D4": 157.4}, {"member": "Ag3(C5ClF6N2)3 (C5ClF6N2 is FC(F)(F)c1n[n-]c(C(F)(F)F)c1Cl) in Pbca, COD 4336872", "rev-vdW-DF2": 186.9, "r²SCAN-D4": 199.4, "r²SCAN+rVV10": 236.1}, {"member": "Ag3(C5BrF6N2)3 (C5BrF6N2 is FC(F)(F)c1n[n-]c(C(F)(F)F)c1Br) in Pbca, COD 4336869", "rev-vdW-DF2": 200.2, "r²SCAN-D4": 211.4, "r²SCAN+rVV10": 249.4}, {"member": "Ag3(C10H10F7N2)3 (C10H10F7N2 is CC(C)(C)c1cc(C(F)(F)C(F)(F)C(F)(F)F)n[n-]1) in P2_1/c, COD 4307869", "rev-vdW-DF2": 192.5, "r²SCAN-D4": 185.3, "r²SCAN+rVV10": 224.6}], "agreement": {"margin": 2.0, "all methods": {"on_each_member's_sign": {"agree": 6, "disagree": 0}, "on_each_pair's_order": {"agree": 11, "disagree": 3, "too_close_to_tell": 1}}, "r²SCAN-D4 against rev-vdW-DF2": {"on_each_member's_sign": {"agree": 6, "disagree": 0}, "on_each_pair's_order": {"agree": 11, "disagree": 3, "too_close_to_tell": 1}, "mean_difference": 8.37, "mean_absolute_difference_as_percent_of_the_mean_size": 6.2, "mean_absolute_difference_in_changes_between_members_as_percent_of_their_mean_size": 83.6}, "r²SCAN+rVV10 against rev-vdW-DF2": {"on_each_member's_sign": {"agree": 6, "disagree": 0}, "on_each_pair's_order": {"agree": 12, "disagree": 2, "too_close_to_tell": 1}, "mean_difference": 43.8, "mean_absolute_difference_as_percent_of_the_mean_size": 23.8, "mean_absolute_difference_in_changes_between_members_as_percent_of_their_mean_size": 77.8}, "PBE0-D4 against rev-vdW-DF2": {"on_each_member's_sign": {"agree": 3, "disagree": 0}, "on_each_pair's_order": {"agree": 3, "disagree": 0}, "mean_difference": -9.23, "mean_absolute_difference_as_percent_of_the_mean_size": 5.3, "mean_absolute_difference_in_changes_between_members_as_percent_of_their_mean_size": 93.6}}}, {"quantity": "the temperature at which the crystal's vapour pressure is 133 Pa, in K", "methods_and_checks": ["Plane-wave PAW DFT in VASP 6.6.1, at 520 eV, without spin–orbit coupling. rev-vdW-DF2 relaxed the crystal, with its cell and in its starting symmetry unless a mode at Γ proved clearly unstable, and the free molecule. r²SCAN-D4, r²SCAN+rVV10 and, in all but the dearest crystals, PBE0-D4 are single points on those structures. The compound is taken to stay this crystal and to evaporate whole: melting, other crystal forms, the loss of a ligand and decomposition weren't calculated, so a value doesn't show that it can be sublimed. Every method shares rev-vdW-DF2's harmonic vibrations. The crystal has no thermal expansion or disorder, which overstates the entropy of sublimation and the pressure. The gas is ideal, with one conformer and any mirror image. Above its melting point the real pressure is the liquid's, which is lower. In a check against measurements, rev-vdW-DF2 met our marks for enthalpies and temperatures, but missed our mark for changes between like compounds. They're mostly halides, carbonyls, cyclopentadienyls and β-diketonates, with no amide or alkoxide. Some vibrations, single points and gases' shapes were redone after its first scores. On 69 measured crystals the enthalpy's mean error was 13% in rev-vdW-DF2, 13% in r²SCAN-D4, 19% in r²SCAN+rVV10 and 11% in PBE0-D4, with biases of +8%, +3%, +17% and +3%. Part of that is the measurements', as two of one compound differ by 13% on average, in the 39 that have several. In rev-vdW-DF2 the change between 92 like pairs was off by 14 kJ/mol (81% of its mean size), with the right sign in 40 of the 53 changes of 10 kJ/mol or more. On 29, the kelvins at which a measured pressure is reached were off by 8%, 12%, 8% and 12%, in that order of methods, and the pressures by a mean 1.0, 1.6, 1.0 and 1.7 powers of ten. For the 16 metal-organics, hypothetical packings included, log10 of the calculated pressure over the measured one averaged +1.2, +1.9, +0.1 and +2.4, and 9 M(acac)3's entropies of sublimation were 12 to 20% too high, which r²SCAN+rVV10's high enthalpies offset. Hypothetical packings were off by 24% in 25 enthalpies and 15% in 6 temperatures, in rev-vdW-DF2. The worst temperature, ZrBr4's, was off by -44%."], "members": [{"member": "Ag3(C5H4F3N2)3 (C5H4F3N2 is Cc1cc(C(F)(F)F)n[n-]1) in P-1, COD 4307867", "note": "Free Ag3(C5H4F3N2)3 has 3 modes under 15 cm⁻¹ in size. Unless it's only a group's turning, such a mode swings too far in the harmonic model, and each may overstate the pressure two to four times.", "rev-vdW-DF2": 472.0, "r²SCAN-D4": 514.0, "r²SCAN+rVV10": 596.0, "PBE0-D4": 464.0}, {"member": "Ag3(C5HF6N2)3 (C5HF6N2 is FC(F)(F)c1cc(C(F)(F)F)[n-]n1) in P-1, COD 4309967", "note": "Free Ag3(C5HF6N2)3 has 5 modes under 15 cm⁻¹ in size. Unless it's only a group's turning, such a mode swings too far in the harmonic model, and each may overstate the pressure two to four times.", "rev-vdW-DF2": 417.0, "r²SCAN-D4": 473.0, "r²SCAN+rVV10": 571.0, "PBE0-D4": 401.0}], "agreement": {"margin": 5.0, "all methods": {"on_each_member's_sign": {"agree": 2, "disagree": 0}, "on_each_pair's_order": {"agree": 1, "disagree": 0}}, "r²SCAN-D4 against rev-vdW-DF2": {"on_each_member's_sign": {"agree": 2, "disagree": 0}, "on_each_pair's_order": {"agree": 1, "disagree": 0}, "mean_difference": 49.0, "mean_absolute_difference_as_percent_of_the_mean_size": 11.0, "mean_absolute_difference_in_changes_between_members_as_percent_of_their_mean_size": 25.5}, "r²SCAN+rVV10 against rev-vdW-DF2": {"on_each_member's_sign": {"agree": 2, "disagree": 0}, "on_each_pair's_order": {"agree": 1, "disagree": 0}, "mean_difference": 139.0, "mean_absolute_difference_as_percent_of_the_mean_size": 31.3, "mean_absolute_difference_in_changes_between_members_as_percent_of_their_mean_size": 54.5}, "PBE0-D4 against rev-vdW-DF2": {"on_each_member's_sign": {"agree": 2, "disagree": 0}, "on_each_pair's_order": {"agree": 1, "disagree": 0}, "mean_difference": -12.0, "mean_absolute_difference_as_percent_of_the_mean_size": 2.7, "mean_absolute_difference_in_changes_between_members_as_percent_of_their_mean_size": 14.5}}}]}